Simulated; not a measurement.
{"formula": "SmPtAs", "space_group": "P6_3/mmc", "property": "optical response and colour of a metal", "method": {"name": "r²SCAN", "program": "our DFT code", "known_error": "In our tests on 21 metals, its reflectance near 633 nm missed the measured one by 4 percentage points in the median, but by 19 to 28 in copper, TiN and AuAl₂, and in an earlier test by 38 in VN."}, "notes": ["The spectrum is that of independent particles, without local fields or spin–orbit coupling. The free electrons' damping isn't calculated, but taken as 0.1 eV. The transitions between bands are smeared by 0.1 eV, and their lifetimes, which would smooth peaks and dips, are left out.", "A reflectance is a flat surface's at normal incidence, and the colour is that of its mirror reflection in daylight. They and ε are means over polarisations. The film is free-standing and has that mean ε, and the sunlight is AM1.5G. The sphere is far smaller than the wavelength, and a value for a range is a mean over photon energy.", "The 4f electrons of Sm are held in the core, so every transition from or to them is missing.", "The lowest plasmon is taken as the first energy at which ε₁ rises through zero with an ε₂ under 2, or under 5 if that zero is sharp. The strongest peak of energy loss can lie far higher. Over 8 eV ε₁ often grazes zero, so the plasmon can be many eV wide, and another zero could have counted. Its energy hasn't been tested against measurement.", "The remaining notes are on the crystal's structure and ground state.", "Sm is calculated as trivalent, with its 4f electrons held in the core, so their moment and levels are left out. Its PAW file is pslibrary's, regenerated with an added f projector that was set by agreement with VASP.", "The ground state's values with spin–orbit coupling are our DFT code's without it, plus the changes that VASP finds in r²SCAN, since our DFT code can't add it with our PAW files that hold 4f electrons in the core."], "structure": {"cell": {"a": 4.301, "c": 15.715}, "sites": [["Sm", "2a", 0, 0, 0], ["Sm", "2b", 0, 0, 0.25], ["Pt", "4f", "1/3", "2/3", 0.132], ["As", "4f", "1/3", "2/3", 0.619]], "relaxed_in": "r²SCAN", "starting_structure": "a calculated one from the Materials Project"}, "values": {"unscreened_plasma_energy_of_free_electrons_eV": 2.63, "polarisation_of_plasmon_and_onset": "none, as they are those of the mean ε", "lowest_plasmon_eV": 14.37, "interband_onset_eV": null, "reflectance_percent": {"450 nm": 40, "550 nm": 45, "633 nm": 45, "650 nm": 46}, "permittivity_at_633_nm": {"ε1": 5.7, "ε2": 15}, "interband_ε2": {"0.5 eV": 10, "0.75 eV": 33, "1 eV": 20, "1.25 eV": 23, "1.5 eV": 19, "2 eV": 15, "3 eV": 11, "5 eV": 9.8}, "colour_CIELAB": {"L*": 72, "a*": 0, "b*": 5, "C*": 5}, "sunlight_absorbed_by_an_opaque_piece_percent": 53, "daylight_through_a_10_nm_film_percent": 30, "width_of_hyperbolic_range_eV": 0.0, "absorption_of_a_small_sphere_in_water_um2_per_um3": {"400 to 700 nm": 15, "700 to 1350 nm": 5.4}, "mean_interband_ε2_from_800_to_2500_nm": 23}, "ground_state": {"method": "r²SCAN", "program": "our DFT code", "energy_above_hull_meV_per_atom": 0, "magnetic_order_without_4f_moments": "none"}, "notes_on_the_results": {"notes": ["The mean ε₁ first rises through zero at 0.41 eV, but with an ε₂ of 17 that is too damped to count as a plasmon. The lowest zero that is sharp, or has little loss, is the plasmon at 14.37 eV.", "Up to 8 eV, the mean ε₂ of the transitions between bands has local peaks of 33 at 0.8 eV, 25 at 1.3 eV and 8.5 at 7.3 eV. It is already over 1 at 0.3 eV, the lowest energy that is looked at, so no onset is given. A clear window, in which it stays under 1 just above the plasmon, is looked for only where the plasmon lies under 5 eV.", "At 633 nm, depending on the polarisation, it reflects 47% across c and 41% along c, a contrast of 6 points.", "The absorption of a small sphere of it in water has no strong, clear peak between 0.5 and 5 eV, but rises to 45 μm² per μm³ by 5 eV. The sphere's plasmon needs ε₁ near −3.5 and a small ε₂.", "From 5.84 eV to 6.48 eV, ε₁ is negative for one polarisation and positive for another, and that is the widest of several such stretches. But to count as hyperbolic it has to be larger in size than ε₂ in both, and no such range is 0.05 eV wide. Within that stretch it comes nearest at 6.08 eV, where ε is −1.2 + 8.0i across c and 2.7 + 5.0i along c."]}, "run_times": {"this_property": ["Our DFT code, r²SCAN single point with independent-particle optics (12 atoms, 300 k-points, 112 empty bands): 42 min on 4 vCPUs (AMD EPYC)."]}}